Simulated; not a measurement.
{"formula": "InAlP2", "space_group": "I-42d", "property": "lattice thermal conductivity", "of": {"temperature_K": 300}, "method": {"name": "the phonons' Boltzmann equation with three-phonon, four-phonon and isotope scattering, and wave-like tunnelling between branches, on forces from r²SCAN", "program": "The DFT code, phono3py 4.13 and FourPhonon 1.3, with our own scripts for the force constants", "known_error": "In our test of r²SCAN near 300 K on 44 crystals that are bonded in three dimensions, it lay typically 13% above single crystals' measured values and 50% above polycrystals', and one in ten was off by a factor of 2."}, "notes": ["In and Al are ordered here on sites with like surroundings, over which a real sample may mix them at random. The conductivity is the ordered model's. Scattering by disorder is left out, so the disordered alloy's may be several times lower, above all where it mixes unlike masses.", "The conductivity is a mean over directions, for the perfect lattice as it is at 0 K, whether or not that survives to this temperature.", "The force constants were fitted to the forces in 140 randomly displaced supercells, with Born charges found by perturbation theory with r²SCAN.", "The strongest bonds set the cubic forces' share, which says little of a loosely held atom.", "The carriers' medians are weighted by the heat that each mode carries, and that of the free path needn't be the product of the other two. These medians follow whichever modes still carry the heat, so more scattering can raise them.", "Branches are counted from the lowest at each wavevector.", "The phonons' mesh has 1,210 wavevectors, and a listed mode's share of the heat is that of all its equivalent wavevectors together. The modes nearest Γ also stand for the longer waves that the mesh misses, so their shares, and those of the lowest frequencies, depend on the mesh.", "Tunnelling between branches is in the conductivity, and is left out of the shares of the heat and of the medians. Tunnelling isn't calculated again for any figure in grains, with one isotope or without four-phonon scattering.", "The grains' walls are taken to scatter every phonon.", "Wavevectors q are in the reciprocal axes of the conventional cell.", "The remaining notes are on the crystal's structure and ground state.", "The gap in r²SCAN is typically 20 to 30% too narrow, by our tests."], "structure": {"cell": {"a": 5.691, "c": 11.327}, "sites": [["In", "4a", 0, 0, 0], ["Al", "4b", 0, 0, 0.5], ["P", "8d", 0.2773, 0.25, 0.125]], "relaxed_in": "r²SCAN", "starting_structure": "a calculated one from the Alexandria database"}, "values": {"conductivity_W_per_m_K": 28, "conductivity_by_axis_W_per_m_K": {"a": 29, "b": 29, "c": 28}, "isotopically_pure_conductivity_W_per_m_K": 28, "conductivity_in_100_nm_grains_W_per_m_K": 6.6, "lattice_thermal_diffusivity_mm2_per_s": 18, "isochoric_heat_capacity_MJ_per_m3_K": 1.56, "heat_carriers": {"median_free_path_nm": 880, "median_speed_km_per_s": 3.1, "median_lifetime_ps": 240, "percent_of_heat_capacity_that_carries_half_the_heat": 0.36}, "frequency_below_which_heat_is_carried_cm-1": {"50%": 41, "90%": 92}, "percent_of_heat_by_frequency_cm-1": {"0 to 20": 7, "20 to 40": 41, "40 to 60": 31, "60 to 80": 9, "80 to 100": 3, "100 to 120": 2, "120 to 140": 1, "140 to 160": 1, "over 160": 5}, "percent_of_heat_by_branch": {"1": 35, "2": 26, "3": 27, "4": 1, "5": 2, "6": 2, "7 to 24": 6}, "modes_that_carry_the_most_heat": [{"branch": 3, "at": "q = (1/11, 0, 0)", "equivalent_wavevectors": 4, "frequency_cm-1": 30, "speed_km_per_s": 5.5, "lifetime_ps": 560, "percent_of_heat": 7.8}, {"branch": 3, "at": "q = (1/11, 0, 1/5)", "equivalent_wavevectors": 8, "frequency_cm-1": 47, "speed_km_per_s": 5.4, "lifetime_ps": 240, "percent_of_heat": 6.0}, {"branch": 1, "at": "q = (1/11, 0, 0)", "equivalent_wavevectors": 4, "frequency_cm-1": 19, "speed_km_per_s": 3.5, "lifetime_ps": 880, "percent_of_heat": 5.1}, {"branch": 3, "at": "q = (1/11, 1/11, 0)", "equivalent_wavevectors": 4, "frequency_cm-1": 45, "speed_km_per_s": 5.7, "lifetime_ps": 280, "percent_of_heat": 3.6}, {"branch": 3, "at": "q = (0, 0, 1/5)", "equivalent_wavevectors": 2, "frequency_cm-1": 33, "speed_km_per_s": 5.3, "lifetime_ps": 470, "percent_of_heat": 3.6}, {"branch": 2, "at": "q = (1/11, 0, 0)", "equivalent_wavevectors": 4, "frequency_cm-1": 20, "speed_km_per_s": 3.6, "lifetime_ps": 580, "percent_of_heat": 3.5}, {"branch": 1, "at": "q = (1/11, 0, 1/5)", "equivalent_wavevectors": 8, "frequency_cm-1": 22, "speed_km_per_s": 2.6, "lifetime_ps": 490, "percent_of_heat": 2.9}, {"branch": 2, "at": "q = (1/11, 0, 1/5)", "equivalent_wavevectors": 8, "frequency_cm-1": 31, "speed_km_per_s": 3.7, "lifetime_ps": 240, "percent_of_heat": 2.8}], "heat_capacity_weighted_anharmonic_linewidth_percent_of_frequency": 0.57, "cubic_forces_at_classical_thermal_displacements_percent_of_harmonic": 16, "four_phonon_percent_of_heat_carrying_phonons_scattering": 8, "tunnelling_percent_of_conductivity": 1}, "ground_state": {"method": "r²SCAN", "program": "dft", "energy_above_hull_meV_per_atom": 0, "magnetic_order": "none"}, "notes_on_the_results": {"notes": ["The conductivity would be 8% higher without four-phonon scattering, and unchanged in the relaxation-time approximation.", "Our own correction for the longest sound waves, which phono3py's mesh samples poorly, gives 18% of the conductivity.", "A separate calculation of its harmonic spectrum, by frozen waves, found no imaginary mode at its own wavevectors."]}, "run_times": {"this_property": ["Drawing of randomly displaced supercells: 1 s on 4 vCPUs (AMD EPYC).", "r²SCAN single point, 80 runs: from 5 s (32 atoms, 12 k-points) to 11 s (40 atoms, 12 k-points) on 16 vCPUs (AMD EPYC), summing to 9.8 min.", "r²SCAN single point, 64 runs: from 10 s (24 atoms, 12 k-points) to 19 s (24 atoms, 18 k-points) on 4 vCPUs (AMD EPYC), summing to 14 min.", "r²SCAN DFPT permittivity and Born charges with their ground state (8 atoms, 75 k-points, 7×7×7 k-mesh for the density and further k-points of its own for the field's response): 58 s on 4 vCPUs (AMD EPYC).", "phono3py and FourPhonon, phonon Boltzmann transport with three-phonon scattering and randomly sampled four-phonon processes, after a fit of force constants to given forces (8 atoms, 1,210 three-phonon q-points): 3.0 min on 16 vCPUs (Intel Xeon).", "Together these used 4.4 vCPU-hours."]}}